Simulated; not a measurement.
{"formula": "MgTiAuIn", "space_group": "P4mm", "property": "Mössbauer parameters", "of": {"nucleus": "197Au"}, "method": {"name": "r²SCAN", "program": "dft", "known_error": "Those of linear gold(I) were 11 to 38% too small, and those of square-planar gold(III) up to 1.9 mm/s off, most of all where the measured one is near zero. These runs use the DFT code's usual PAW data, as the ground state did."}, "notes": ["The hyperfine field rests on the calculated magnetic order, leaves out its orbital and dipolar parts, which can be as large, and isn't given as a value. It has hardly been tested at this nucleus, and may be several times off.", "Spin–orbit coupling is left out, which can move the gradients at and beside Au and In. In our tests it moved some heavy elements' by next to nothing, and Bi's in Bi₂Se₃ by over half.", "The gradients are those of the magnetic state, whose order, uneven filling of the orbitals or slight distortion can give a site a gradient or an asymmetry that the structure's symmetry forbids.", "A range runs over a site's atoms, which the magnetic state makes differ.", "The line was fitted to shifts from −1.47 to +2.45 mm/s, so one outside that range may be further off.", "The remaining notes are on the crystal's structure and ground state.", "r²SCAN can give a metal moments that are too large, or that the real one lacks, and can choose the wrong order."], "caution": "The crystal's structure or ground state is in some doubt; see the notes after the results.", "structure": {"cell": {"a": 3.15, "c": 7.683}, "sites": [["Mg", "1a", 0, 0, 0], ["Ti", "1a", 0, 0, 0.441], ["Au", "1b", 0.5, 0.5, 0.2224], ["In", "1b", 0.5, 0.5, 0.708]], "relaxed_in": "r²SCAN", "starting_structure": "a calculated one from the Alexandria database"}, "values": {"sites": {"Au": {"isomer_shift_mm_per_s": null, "quadrupole_splitting_mm_per_s": {"from": 0.4, "to": 0.74}, "Vzz_1e21_V_per_m2": {"from": 3.72, "to": 6.96}, "asymmetry": {"from": 0.02, "to": 0.21}, "Vzz_axis": "along c", "contact_hyperfine_field_T": null}}}, "ground_state": {"method": "r²SCAN", "program": "dft", "energy_above_hull_meV_per_atom": 73, "magnetic_order": "antiferromagnetic", "kind_of_order_is_decided_in_this_method": false}, "notes_on_the_results": {"notes": ["The parameters are for atoms at rest. Velocities are for the γ ray of 77.3 keV. The splitting has the sign of eQVzz, for the ground level's tabulated quadrupole moment Q of +547 mb (Stone, IAEA, INDC(NDS)-0833, 2021).", "At Au the isomer shift comes out as +4.95 to +5.02 mm/s.", "At Au the calculation gives a contact hyperfine field of size 0.0 to 54.0 T.", "By Löwdin's projections in the DFT code, Au's d orbitals hold 9.69 electrons, and dxy + dx²−y² − (dxz + dyz)/2 − dz² is 0.00, with z along the axis of Vzz. These counts move charge from anions to cations, so they compare only between sites with like neighbours, and to about 0.03 electron. A positive imbalance makes Vzz more positive, but uneven p orbitals, which aren't counted, often outweigh it.", "The isomer shift is against a source in Pt, from the density at the nucleus by a straight line that is fitted to the measured shifts of 12 sites. It misses those by nearly a fifth of their range, so the shift isn't given as a value.", "The remaining notes are on the crystal's structure and ground state.", "The magnetic order is undecided, since the lowest states are too close to rank with confidence.", "In its magnetic order, a distortion shifts atoms by up to 0.08 Å, which is averaged out in the structure that is given."]}, "run_times": {"this_property": ["r²SCAN single point with electric field gradients (16 atoms, 640 k-points, spin-polarised): 5.2 min on 16 vCPUs (Intel Xeon).", "r²SCAN single point with electric field gradients on a coarser k-mesh as a check (16 atoms, 288 k-points, spin-polarised): 3.0 min on 16 vCPUs (Intel Xeon).", "r²SCAN single point (16 atoms, 768 k-points, spin-polarised): 2.2 min on 16 vCPUs (Intel Xeon).", "Together these used 2.8 vCPU-hours."]}}